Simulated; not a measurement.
{"formula": "Ca2RhPuO6", "space_group": "P2_1/c", "property": "relaxed structure and formation energy", "method": {"name": "r²SCAN+U (U = 1 eV on Pu)", "program": "dft", "known_error": "On 18 oxides and halides of Np and Pu in our tests, each left out of the fit of its elements' energies, it missed measured formation enthalpies by 0.04 eV per atom on average, but, partly against estimated enthalpies, it put some halides 0.05 to 0.27 too low."}, "notes": ["A learned potential took the relaxation's first steps, and DFT finished it. No distortion of lower symmetry was looked for, except any that an order of spins or orbitals brings, so the crystal may be unstable against one.", "The values with spin–orbit coupling rest on a further run, with no atom moved and the spins started along c. All the others leave it out.", "The hull is built from a list of measured and predicted phases of these elements, in the same method. Most of those were relaxed by a learned potential and then loosely by DFT, which in a few left the potential's cell as it was.", "The energies of the metals with a U, and of O₂, F₂ and Cl₂, each have a shift that is fitted to measured formation enthalpies.", "The density takes Pu's mass number as 244.", "A label such as O1 counts that element's sites, in the structure's order.", "The formation energy is relative to fcc Ca, fcc Rh, Pu's fitted energy and O₂'s fitted energy.", "Our list of phases has no other structure of this formula, so none was compared.", "The moments on plutonium are the spins alone, without the orbital moment, which opposes the spin and is usually as large or larger. The real moments on plutonium, and their order, may be quite different, or they may vanish.", "Plutonium has no stable isotope, so this crystal is radioactive.", "The formation energy isn't corrected for spin–orbit coupling.", "In our tests on NpO₂ and PuO₂, the gap in r²SCAN+U was 0.9 to 1.4 eV too narrow (against the measured gaps in McCleskey et al., J. Appl. Phys. 113, 013515, 2013).", "r²SCAN+U can choose the wrong magnetic order, or give one to a crystal that really has none."], "caution": "Some of these results are doubtful; see the notes after them.", "structure": {"cell": {"a": 5.565, "b": 5.761, "c": 9.531, "beta": 124.03}, "sites": [["Ca", "4e", 0.2243, 0.0578, 0.7458], ["Rh", "2a", 0, 0, 0], ["Pu", "2d", 0.5, 0, 0.5], ["O", "4e", 0.1342, 0.2058, 0.4438], ["O", "4e", 0.2334, 0.7005, 0.4402], ["O", "4e", 0.3549, 0.0428, 0.2423]], "relaxed_in": "r²SCAN+U (U = 1 eV on Pu)", "before_relaxation": {"source": "a calculated one from the Alexandria database", "space_group": "P2_1/c", "cell": {"a": 5.603, "b": 5.792, "c": 9.671, "beta": 124.19}, "sites": [["Ca", "4e", 0.2283, 0.057, 0.7464], ["Rh", "2a", 0, 0, 0], ["Pu", "2d", 0.5, 0, 0.5], ["O", "4e", 0.1368, 0.2038, 0.445], ["O", "4e", 0.2381, 0.6997, 0.4414], ["O", "4e", 0.3547, 0.0414, 0.244]]}}, "values": {"formation_energy_eV_per_atom": -2.693, "energy_above_hull_meV_per_atom": 53, "band_gap_eV": 0.8, "gap_is_direct": true, "least_direct_gap_eV": 0.8, "density_g_per_cm3": 6.86, "volume_Å3_per_atom": 12.66, "magnetic_order": "ferromagnetic", "kind_of_order_is_decided_in_this_method": true, "net_moment_μB_per_formula_unit": 3.0, "band_gap_with_spin_orbit_eV": 0.83, "dimensions_of_bonding": 3, "is_polar": false, "nearest_neighbours_Å": {"Rh–O": 2.04, "Pu–O": 2.13, "Ca–O": 2.35}, "neighbours": {"Ca": "8 O at 2.35 to 2.94 Å [1 more O at 3.34 Å]", "Rh": "6 O (4 at 2.04 and 2 at 2.05 Å) [RhO₆ octahedron, angles 86 to 94°]", "Pu": "6 O (4 at 2.13 and 2 at 2.15 Å) [PuO₆ octahedron]", "O1": "1 Rh at 2.04 Å, 1 Pu at 2.15 Å and 3 Ca (1 at 2.35, 1 at 2.59 and 1 at 2.76 Å)", "O2": "1 Rh at 2.04 Å, 1 Pu at 2.13 Å and 3 Ca (1 at 2.35, 1 at 2.55 and 1 at 2.94 Å)", "O3": "1 Rh at 2.05 Å, 1 Pu at 2.13 Å and 2 Ca at 2.35 and 2.42 Å"}, "shortest_distances_of_other_pairs_Å": {"Ca–Rh": 3.2, "Ca–Pu": 3.25, "Ca–Ca": 3.84, "Rh–Pu": 3.95}, "lowest_mixture_of_other_formulas": [{"formula": "CaRhO3", "space_group": "Cmcm", "share_of_atoms": 0.5, "formation_energy_eV_per_atom": -2.007, "structure_is_from": "the Materials Project"}, {"formula": "PuO2", "space_group": "Fm-3m", "share_of_atoms": 0.3, "formation_energy_eV_per_atom": -3.613, "structure_is_from": "the Materials Project"}, {"formula": "CaO", "space_group": "Fm-3m", "share_of_atoms": 0.2, "formation_energy_eV_per_atom": -3.293, "structure_is_from": "the Materials Project"}], "energy_above_that_mixture_meV_per_atom": 53}, "notes_on_the_results": {"notes": ["Through its 8 O, Ca shares faces with 1 Rh and 1 Pu, edges with 4 Ca, 2 Rh and 2 Pu, and corners with 6 Ca, 1 Rh and 1 Pu. Through its 6 O, Rh shares faces with 2 Ca, edges with 4 Ca, and corners with 2 Ca and 6 Pu. Through its 6 O, Pu shares faces with 2 Ca, edges with 4 Ca, and corners with 2 Ca and 6 Rh.", "Occupations of the f shells' natural orbitals, out of 1 for each spin, with U = 1 eV on Pu: Pu, majority 0.99, 0.98 × 2, 0.37, 0.33, 0.30, 0.11 and minority 0.19, 0.18 × 2, 0.09, 0.08, 0.06, 0.00. These 5f orbitals are found without spin–orbit coupling, which would mix them, so the real states are combinations of them.", "The electrons with a U may settle in several states, and this is the lowest that a search found in this cell.", "The band gap is direct, at a point near k = (0.41, 0, −0.16). Both edges of the gap belong to the majority spin. Here k is in the reciprocal axes of the conventional cell."]}, "run_times": {"relaxation_and_ground_state": ["The learned potential PET-OMat, first guess at the structure, which DFT may not use (20 atoms): 16 s on 4 vCPUs (Intel Xeon).", "r²SCAN+U single point, 5 runs (20 atoms): from 46 s (24 k-points, spin-polarised, light settings) to 2.9 min (36 k-points, spin-polarised) on 4 vCPUs (Intel Xeon), summing to 7.6 min.", "r²SCAN+U single point, 17 runs (spin-polarised): from 24 s (20 atoms, 72 k-points, light settings) to 5.9 min (80 atoms, 24 k-points, light settings) on 16 vCPUs (Intel Xeon), summing to 29 min.", "r²SCAN+U search for the lowest filling of the orbitals, 2 runs (20 atoms, 12 k-points, spin-polarised, light settings): 49 s to 2.5 min each on 4 vCPUs (Intel Xeon).", "r²SCAN+U relaxation (20 atoms, 72 k-points, spin-polarised, 7 steps): 2.9 min on 16 vCPUs (Intel Xeon).", "r²SCAN+U single point with band energies, 3 runs (20 atoms, spin-polarised): from 54 s (54 k-points, bands at 18 k-points) to 2.6 min (192 k-points, bands at 163 k-points) on 16 vCPUs (Intel Xeon), summing to 5.5 min.", "r²SCAN+U+SOC single point with band energies (20 atoms, 54 k-points, bands at 18 k-points): 6.9 min on 16 vCPUs (Intel Xeon).", "Together these used 13 vCPU-hours."]}}